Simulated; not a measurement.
{"step": "Ti(NH2)Cl* → Ti(HCl)(NH)*", "face": "TiN(100)", "about": "Part of a network of reactions for the thermal atomic layer deposition of TiN on itself. The slab was cut from the crystal at rev-vdW-DF2's lattice (a = 4.230 Å), and is 6.4 Å thick, with its lowest 50% of atoms held and N and Ti outermost. In rev-vdW-DF2 it had the lowest surface energy of 6 endings with the film's own formula, of 6 low-index faces that aren't polar, each in its smallest cell. In rev-vdW-DF2's tests of this slab with Cl, CO and an adatom, a finer k-mesh than the energies' moved an energy of adsorption by up to 0.03 eV (1.4%), a wider cell (where the site was the same) by 0.010 eV (0.5%), and more held layers by 0.12 eV (6.2%), where the percentages are of those energies' mean size. Its low work function can bring the program's warning of density in the vacuum, but 7.5 Å more vacuum moved the energies of NH₃, NH₂ and Br by under 0.001 eV (0.1% of their binding). Vibrations are taken on a rigid slab, so by the reduced mass the stretch of a bond to one of its N, other than H's, can be a quarter or more too low.", "method": "Plane-wave PAW DFT in our DFT code. rev-vdW-DF2 made the structures and vibrations, from starts that learned potentials proposed, and r²SCAN+rVV10, optB88-vdW and RPBE are single points on those structures. optB88-vdW is close kin to rev-vdW-DF2, so their agreement shows little, and RPBE has no dispersion, so it binds large fragments too weakly. A star marks what is adsorbed. Each fragment is alone in its cell on a clean face, where a film that grows is crowded and rough. Energies are electronic, with no zero-point energy unless they say so. The slab is Ti48N48, with its lowest 48 atoms held, in a cell of 1.07 nm² by 25 Å, with a dipole correction. Its k-mesh is 2×2 shifted for structures and 3×3 for energies, which are extrapolated from a Gaussian smearing of 0.2 eV. Each energy had a search for lower electronic states. rev-vdW-DF2's also tested for a magnet, and the other methods have spin only where it found one. Wavenumbers are with the slab held still, so by the reduced mass the stretch of a bond to one of its atoms is too low, by up to about half where that atom is much the lighter. Reactants and products are each at their lowest found, and apart, from runs that aren't among those timed here. Atoms count as bonded within 1.22 times the sum of their covalent radii plus 0.1 Å, and hollows of different stacking aren't told apart.", "search": "The learned potential PET-MAD began 18 scans and 40 guesses with the bonds half made, and refined the lowest, which it also tried at 24 other places. Another learned potential climbed from 32 copies of the lowest tops. DFT tried 1 of the lowest paths, and a lower one may exist. Moves between sites and conformers are taken to be faster than the step. One calculator jumped between all these structures, which is the likely cause of any warning on its trajectory's energy.", "known_errors": ["Against 15 barriers of small molecules on Ru, Rh, Ir and NiAl, derived from measurements (three are those of functionals that match molecular beams, one of them RPBE), the mean absolute error was 0.41 eV (46% of the mean size) in rev-vdW-DF2, 0.50 (55%) in r²SCAN+rVV10, 0.35 (39%) in optB88-vdW and 0.16 (18%) in RPBE. On average rev-vdW-DF2 put the 7 from the gas 0.56 eV (77%) too low, the 5 splittings on the surface 0.29 eV (31%) too low and the 3 recombinations 0.28 eV (22%) too high. In rev-vdW-DF2, 29 differences between them of over 0.2 eV (0.87 on average) were 58% off, and 86% had the right sign. So rev-vdW-DF2 missed our pass mark (0.2 eV and 25%, with differences under 50% off and 85% right in sign). RPBE met it. Trends between faces are barely tested. No measured case had a halogen, a precursor or a large ligand, or was on Mo or a silicide.", "In all 26 whole reactions that were checked against tabulated enthalpies (of metal halides, carbonyls and RuO₄), all four methods put the way from the gaseous precursor to the film too far uphill, by a mean 1.6 to 1.9 eV a molecule (47% to 57% of the mean size). Their spread doesn't show this error, and how it's shared among the steps is unknown.", "A random 162 steps were searched again on PET-MAD alone, about three times as hard and from another seed. In rev-vdW-DF2 its top was over 0.1 eV lower (about 14% of a typical barrier) in 24, and that much higher in 11. Only 10 of the lower ones were converged saddles that lead to the products, and those were at most 0.5 eV lower.", "As a test of the program alone, VASP made r²SCAN+rVV10 single points on the same structures for 1099 steps of smaller fragments without spin. Its barriers differed from our DFT code's by a mean 0.004 eV (0.6% of their mean size), and by at most 0.03."], "outcome": "The top is a saddle that was converged on DFT's forces, with a negative curvature along its mode. DFT relaxations from its two sides gave the structures before and after it. Those could stop at 0.05 eV/Å, so either may be a shelf and no true minimum.", "top_above_the_reactants_eV": {"rev-vdW-DF2": 3.12, "r²SCAN+rVV10": 3.42, "optB88-vdW": 3.19, "RPBE": 2.92, "range": "0.50 eV, 16% of their mean size (0.30 eV without RPBE)"}, "reaction_energy_eV": {"rev-vdW-DF2": 3.04, "r²SCAN+rVV10": 3.34, "optB88-vdW": 3.07, "RPBE": 2.9, "range": "0.44 eV, 14% of their mean size (0.30 eV without RPBE)", "signs": "agree"}, "rates": {"about": "By transition-state theory, at kT/h over the highest in free energy of the top and the two sides, with no tunnelling, diffusion or count of equivalent paths. Where two fragments meet, a constant is per site, and is to be multiplied by both coverages. The adsorbate's atoms vibrate harmonically on a rigid slab, with imaginary modes and those under 50 cm⁻¹ raised to that, which understates the entropy of what is loosely bound.", "°C": [200, 300, 400], "forward": {"rev-vdW-DF2_zero_point_change_to_the_top_eV": -0.19, "rev-vdW-DF2_prefactor_over_the_top_at_300_°C_per_s": "1.6e+14", "log10_rate_constant_per_s": {"rev-vdW-DF2": [-17.2, -11.6, -7.7], "r²SCAN+rVV10": [-20.4, -14.2, -9.9], "optB88-vdW": [-17.8, -12.1, -8.1], "RPBE": [-15.1, -9.8, -6.2], "range": [5.3, 4.4, 3.7], "range_without_RPBE": [3.2, 2.6, 2.2]}}, "backward": {"rev-vdW-DF2_zero_point_change_to_the_top_eV": 0.02, "rev-vdW-DF2_prefactor_over_the_top_at_300_°C_per_s": "8.0e+12", "log10_rate_constant_per_s": {"rev-vdW-DF2": [11.7, 12.0, 12.1], "r²SCAN+rVV10": [11.8, 12.0, 12.2], "optB88-vdW": [11.4, 11.7, 11.9], "RPBE": [12.4, 12.5, 12.6], "range": [1.0, 0.8, 0.7], "range_without_RPBE": [0.4, 0.3, 0.3]}}}, "in_rev-vdW-DF2": {"apart": {"Ti(NH2)Cl*": "Ti to 1 N and 4 Ti; Cl to 1 Ti; N to 1 Ti", "Ti(HCl)(NH)*": "Ti to 1 N and 4 Ti; N to 1 Ti"}, "along_the_path": {"before": {"eV_against_the_top_on_the_structures_mesh": -3.11, "parting_N3–H5_Å": 1.02, "forming_Cl2–H5_Å": 4.7, "bonded": "Ti to 1 N and 4 Ti; Cl to 1 Ti; N to 1 Ti"}, "top": {"eV_against_the_top_on_the_structures_mesh": 0.0, "parting_N3–H5_Å": 3.09, "forming_Cl2–H5_Å": 1.31, "bonded": "Ti to 1 N and 4 Ti; N to 1 Ti"}, "after": {"eV_against_the_top_on_the_structures_mesh": -0.08, "parting_N3–H5_Å": 4.41, "forming_Cl2–H5_Å": 1.39, "bonded": "Ti to 1 N and 4 Ti; N to 1 Ti"}}, "at_the_top": {"bonds_to_the_slab_Å": {"Ti1–N(s)": [1.92], "Ti1–Ti(s)": [2.81, 2.98, 3.0, 3.12], "N3–Ti(s)": [2.17]}, "own_bonds_Å": {"Ti1–Cl2": 2.57, "Ti1–N3": 1.78, "N3–H4": 1.02, "Cl2–H5": 1.31}, "bader_charge_e": 0.15, "bader_charges_e": {"Ti1": 1.19, "Cl2": -0.35, "N3": -1.34, "H4": 0.36, "H5": 0.29}, "work_function_eV": {"clean": 3.17, "with_it": 2.71}, "d_band_centre_of_the_bonded_atoms_when_clean_eV": 0.79, "largest_move_of_a_slab_atom_Å": 0.18, "wavenumbers_cm-1": "51i 22i 26 103 122 149 151 191 293 300 359 460 774 2449 3438", "structure_Å": "Ti1 0.00 0.00 1.94; Cl2 -0.17 0.98 4.31; N3 0.33 -1.74 2.16; H4 0.50 -2.67 2.55; H5 0.10 -0.20 4.82; Ti(s) 0.39 -2.01 0.01; Ti(s) -0.48 2.29 -0.13; Ti(s) 2.11 0.58 -0.09; Ti(s) -2.20 -0.29 -0.09; N(s) -0.04 0.15 0.02"}}, "run_times": ["a search for a fragment's poses with the learned potential PET-MAD (101 atoms): 298 s on 16 vCPUs (Intel Xeon).", "a search for a step's saddles with the learned potential PET-MAD (101 atoms): 1,802 s on 16 vCPUs (Intel Xeon).", "rev-vdW-DF2 search for a saddle and its ends in our DFT code, with the learned potential PET-MAD choosing the steps (101 atoms): 1,232 s on 16 vCPUs (Intel Xeon).", "rev-vdW-DF2 relaxation of a slab in our DFT code (96 atoms): 72 s on 16 vCPUs (Intel Xeon).", "rev-vdW-DF2 single point on a slab in our DFT code, with a search for lower electronic states, 3 runs (96 to 101 atoms): 53 to 897 s each on 16 vCPUs (AMD EPYC, Intel Xeon).", "r²SCAN+rVV10 single point on a slab in our DFT code, with a search for lower electronic states, 2 runs (96 to 101 atoms): 141 to 566 s each on 16 vCPUs (AMD EPYC, Intel Xeon).", "optB88-vdW single point on a slab in our DFT code, with a search for lower electronic states, 2 runs (96 to 101 atoms): 53 to 162 s each on 16 vCPUs (AMD EPYC, Intel Xeon).", "RPBE single point on a slab in our DFT code, with a search for lower electronic states, 2 runs (96 to 101 atoms): 88 to 125 s each on 16 vCPUs (Intel Xeon).", "searches for saddles and their ends with a learned potential, and not DFT (101 atoms): 56 s on one shared H100.", "rev-vdW-DF2 force constants of an adsorbate by finite differences in our DFT code (101 atoms): 490 s on 16 vCPUs (AMD EPYC)."]}